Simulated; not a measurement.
{"formula": "Sr2RhPdZn", "space_group": "Imm2", "property": "orbital make-up of the electronic states", "method": {"name": "r²SCAN, with Löwdin's projections of the states", "program": "our DFT code", "known_error": "In our tests on 61 crystals, our DFT code and VASP agreed within 0.05 eV on a centre and 1 point on a share nine times in ten, but another choice of orbitals often changes a share by 10 to 60% of itself, and typically moves a centre by 0.1 eV, or by 0.3 for an early metal's d and 0.7 for a metal's p."}, "notes": ["Our DFT code projects the states on free atoms' orbitals, made orthogonal by Löwdin's method, and our own script averages over energy, so counts and shares are approximate.", "A shell's centre is the mean energy of the middle 80% of its filled states, over all its element's atoms, and its marks are the means around their 10% and 90% points. Its count includes its share of the bonds, so a formally empty shell has one too.", "In our tests against measurement (in arXiv:1505.05245 and arXiv:2007.11150), r²SCAN put the d states of Zn and Cd 1.6 to 3.2 eV too high.", "Energies are from the Fermi level, and states are counted down to −12 eV, or −17 for Zn 3d. A shell may have gaps between its marks, so its centre is a mean and needn't be a level. Weight in a distant band can pull a mark far out, and the centre too.", "Densities of states are of both spins, and are converged to about 5%, except beside narrow peaks and in dips. Those at the Fermi level are averaged over about 0.1 eV, so beside a steep edge they take in its tail.", "The empty d shell of Sr is projected on for the shares, and not for the counts.", "The d shell of Sr is wide enough to take in part of the neighbours' states, so its weight at the Fermi level can be too high."], "caution": "Some of these results are doubtful; see the notes after them.", "structure": {"cell": {"a": 4.283, "b": 9.24, "c": 5.865}, "sites": [["Sr", "4d", 0, 0.3032, 0], ["Rh", "2a", 0, 0, 0.2453], ["Pd", "2a", 0, 0, 0.7481], ["Zn", "2b", 0, 0.5, 0.513]], "relaxed_in": "r²SCAN", "starting_structure": "a calculated one from the Open Quantum Materials Database"}, "values": {"filled_shells": {"Rh 4d": {"electrons_per_atom": 9.0, "centre_eV": -1.71, "lower_mark_eV": -3.0, "upper_mark_eV": -1.0}, "Pd 4d": {"electrons_per_atom": 9.6, "centre_eV": -2.89, "lower_mark_eV": -3.5, "upper_mark_eV": -1.9}, "Zn 3d": {"electrons_per_atom": 10.0, "centre_eV": -7.17, "lower_mark_eV": -7.2, "upper_mark_eV": -7.1}}, "states_at_the_fermi_level_per_eV_per_atom": 0.36, "mean_states_per_eV_per_atom_in_ranges_from_the_fermi_level": {"−1.5 to 0 eV": 0.72, "−0.3 to 0 eV": 0.36, "0 to 0.3 eV": 0.4, "0 to 1.5 eV": 0.51}, "shares_at_the_fermi_level_percent": {"Sr 4d": 33, "Rh 4d": 20, "Pd 4d": 6, "Zn 3d": 1, "the rest": 41}, "states_at_the_fermi_level_per_eV_per_atom_of_its_element": {"Sr 4d": 0.3, "Rh 4d": 0.35, "Pd 4d": 0.099, "Zn 3d": 0.009}}, "ground_state": {"method": "r²SCAN", "program": "our DFT code", "energy_above_hull_meV_per_atom": 0, "magnetic_order": "none"}, "notes_on_the_results": {"notes": ["Within 1.5 eV of the Fermi level the density of states, per eV and atom and averaged over about 0.1 eV, is highest (1.78) at the lower end of that range. Within 1.5 eV of the Fermi level it is lowest (0.35) at −0.10 eV.", "The rest of the states lies in shells that aren't named, such as most elements' outer s, or in no orbital, as between the atoms. At the Fermi level it is so large that the named shells are a poor description. Most metals' empty p shells aren't projected on, so their neighbours' counts and shares take in part of that weight."]}, "run_times": {"this_property": ["Our DFT code, r²SCAN single point with density of states, 2 runs (5 atoms, 9×9×9 k-mesh, 17×17×17 k-mesh for the density of states): 44 s each on 16 vCPUs (AMD EPYC).", "Of these, the runs added for the analysis of the shells (methods run: r²SCAN) used 12 vCPU-minutes.", "Of these, the runs added for the analysis of the Fermi level (methods run: r²SCAN) used 12 vCPU-minutes.", "A calculation may also rest on runs that weren't added for it."]}}